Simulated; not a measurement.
{"material": "amorphous Co₆₉Nb₁₇W₁₄", "nominal_atomic_percent": {"Co": 69.0, "Nb": 17.0, "W": 14.0}, "how_its_cells_were_made": "The learned potential PET-OMat-S 1.0 cooled 4 melts of about 100 atoms (starting temperature 2000 to 2300 K) at 16 to 18 K/ps, with its pressure corrected to DFT's, to 45% of their starting temperature, and then to 300 K in a few ps. VASP, in r²SCAN at one k-point, with collinear spin from a ferromagnetic start, then relaxed each glass's atoms and volume at 0 K. So fast a quench leaves more disorder than a real glass has, and the composition may really crystallise or unmix.", "cell": "Number 1 of 4. One cell's values scatter about the glass's.", "atoms_in_the_cell": {"Co": 69, "Nb": 17, "W": 14}, "structure": {"method": "A learned potential's quench, relaxed in r²SCAN by VASP.", "cubic_cell_side_angstrom": 10.829, "positions_angstrom": {"Co": [[10.6, 5.7, 0.15], [4.42, 8.0, 7.26], [6.73, 7.53, 0.65], [4.01, 6.35, 9.21], [6.03, 5.58, 10.23], [2.91, 2.48, 9.56], [1.96, 4.39, 7.66], [10.64, 9.62, 7.49], [10.22, 8.78, 5.24], [1.2, 9.19, 3.6], [8.78, 10.38, 6.03], [1.88, 5.27, 1.56], [7.68, 8.8, 4.65], [2.88, 0.14, 5.55], [5.31, 8.07, 2.88], [1.99, 4.77, 9.96], [5.47, 10.73, 2.66], [10.75, 7.32, 6.93], [6.14, 5.06, 4.35], [8.37, 2.11, 2.81], [5.22, 1.24, 5.86], [2.95, 3.21, 2.72], [10.48, 10.82, 9.61], [5.07, 1.85, 8.37], [2.21, 4.48, 5.16], [6.35, 8.34, 8.98], [4.37, 3.35, 4.78], [7.1, 2.96, 4.86], [9.92, 1.05, 7.58], [10.63, 2.11, 3.44], [6.25, 10.74, 9.28], [7.04, 3.47, 0.6], [3.46, 7.58, 4.69], [6.04, 6.12, 7.93], [6.47, 9.76, 6.84], [1.57, 0.66, 7.87], [2.74, 7.64, 2.32], [7.47, 9.28, 2.31], [8.41, 10.14, 8.45], [1.99, 2.22, 4.57], [8.81, 3.17, 7.33], [1.52, 2.9, 0.9], [4.32, 4.16, 8.72], [3.76, 0.31, 9.87], [7.71, 4.33, 2.76], [9.06, 6.63, 5.01], [10.11, 1.08, 0.99], [8.84, 4.27, 9.75], [9.09, 1.73, 5.27], [9.13, 7.63, 0.94], [0.08, 5.22, 6.05], [2.0, 6.92, 8.14], [7.29, 0.8, 1.27], [8.13, 5.54, 0.75], [3.35, 9.8, 3.03], [9.66, 8.19, 3.13], [4.32, 7.01, 0.74], [6.69, 3.61, 9.07], [9.77, 5.77, 2.63], [4.03, 8.63, 9.57], [0.54, 7.24, 1.84], [1.61, 0.78, 10.69], [5.52, 1.84, 10.68], [5.87, 5.46, 1.78], [3.72, 1.2, 1.3], [2.83, 9.58, 0.77], [8.11, 6.68, 9.47], [0.79, 4.18, 3.37], [3.95, 1.22, 3.78]], "Nb": [[8.29, 8.06, 7.14], [9.83, 3.57, 1.32], [0.32, 2.64, 9.32], [3.14, 2.41, 6.86], [0.89, 6.66, 4.31], [0.45, 0.3, 5.38], [0.28, 9.52, 1.0], [3.83, 5.64, 6.48], [3.9, 5.53, 3.3], [5.39, 9.64, 0.59], [5.65, 2.73, 2.62], [7.04, 0.46, 4.32], [4.06, 4.09, 0.51], [2.06, 8.76, 6.35], [10.29, 8.0, 9.45], [8.38, 1.71, 9.84], [8.23, 5.36, 7.06]], "W": [[7.54, 6.83, 3.03], [5.85, 3.72, 6.74], [8.31, 9.75, 10.83], [1.95, 7.18, 10.64], [10.7, 5.3, 8.54], [9.51, 10.6, 3.09], [6.09, 7.13, 5.5], [1.55, 0.7, 2.54], [0.31, 2.9, 6.3], [4.88, 9.54, 4.97], [7.28, 1.32, 7.27], [1.8, 9.48, 9.22], [9.32, 4.15, 4.52], [4.17, 10.47, 7.59]]}}, "density": {"method": "The volume that VASP's r²SCAN gave after the learned potential's quench.", "known_error": "Against 31 measured amorphous metals it was 3% high on average, and its root-mean-square error in a change was 9%.", "g_per_cm3": 10.7}}